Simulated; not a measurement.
{"formula": "AgMnIO6", "space_group": "P312", "property": "Bader charges", "method": {"name": "r²SCAN, with Bader's analysis of the density", "program": "our DFT code", "known_error": "In our tests on over 100 crystals, our DFT code's and VASP's mean charges of an element differed by 0.01 e in the median, and by about 0.3 e at most, in perchlorates, where our DFT code's match a calculation with all the electrons."}, "notes": ["A Bader charge is not an oxidation state: in a salt it's usually smaller, and in an alloy it also counts how the atoms share the space.", "Our own script averages the atoms' charges, and gives any maximum of the density on a bond between two like atoms of a non-metal or metalloid to those atoms.", "The values leave out spin–orbit coupling.", "The remaining notes are on the crystal's structure and ground state.", "r²SCAN can choose the wrong magnetic order, or give one to a crystal that really has none."], "caution": "The crystal's structure or ground state is in some doubt; see the notes after the results.", "structure": {"cell": {"a": 5.036, "c": 5.172}, "sites": [["Ag", "1a", 0, 0, 0], ["Mn", "1d", "1/3", "2/3", 0.5], ["I", "1f", "2/3", "1/3", 0.5], ["O", "6l", 0.3751, 0.0012, 0.7036]], "relaxed_in": "r²SCAN", "starting_structure": "a calculated one, made by putting other elements into a structure from the Materials Project or the Crystallography Open Database and relaxing it with the learned potential PET-OMat"}, "values": {"mean_charges_e": {"Ag": 0.86, "Mn": 1.97, "I": 3.53, "O": -1.06}, "mean_basin_volumes_Å3": {"Ag": 18.0, "Mn": 6.8, "I": 8.9, "O": 13.3}}, "ground_state": {"method": "r²SCAN", "program": "our DFT code", "energy_above_hull_meV_per_atom": 8, "magnetic_order": "antiferromagnetic", "kind_of_order_is_decided_in_this_method": false}, "notes_on_the_results": {"notes": ["The remaining notes are on the crystal's structure and ground state.", "The magnetic order is undecided, since the lowest states are too close to rank with confidence.", "The gap depends on the order: in r²SCAN and on the same k-points, another state, with a net moment of 3.0 μB per formula unit, has a gap that is 0.39 eV narrower.", "Without a U, the gap in r²SCAN of a compound with moments on an open d shell can be several times too narrow."]}, "run_times": {"this_property": ["Our DFT code, r²SCAN single point with Bader charges (18 atoms, 224 k-points, spin-polarised): 53 s on 16 vCPUs (Intel Xeon)."]}}